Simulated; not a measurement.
{"formula": "Mg6PdCd2", "space_group": "P-62m", "property": "relaxed structure and formation energy", "method": {"name": "r²SCAN", "program": "dft", "known_error": "On alloys and other crystals with few anions or none in our tests, it missed measured formation enthalpies by 0.05 eV per atom and volumes by 1.5% on average. Its competing phases and elements may have used any of our builds. Put on one zero, their energies agreed within 0.13 meV per atom in nine of ten, but about one magnetic run in fifty ended in another state."}, "notes": ["A learned potential took the relaxation's first steps, and DFT finished it. No distortion of lower symmetry was looked for, except any that an order of spins or orbitals brings, so the crystal may be unstable against one.", "The hull is built from a list of measured and predicted phases of these elements, in the same method. Most of those were relaxed by a learned potential and then loosely by DFT, which in a few left the potential's cell as it was.", "In our tests the cohesive energies of 22 transition metals missed by 0.4 eV per atom on average, and a compound carries its elements' errors in proportion.", "The states at the Fermi level are averaged over about 0.1 eV.", "A label such as Mg1 counts that element's sites, in the structure's order.", "The formation energy is relative to hcp Mg, fcc Pd (ferromagnetic in r²SCAN, unlike the real metal; the moments lower that metal by about 10 meV per Pd atom) and hcp Cd.", "Our list of phases has no other structure of this formula, so none was compared."], "structure": {"cell": {"a": 8.075, "c": 3.238}, "sites": [["Mg", "3f", 0.3693, 0, 0], ["Mg", "3g", 0.7343, 0, 0.5], ["Pd", "1a", 0, 0, 0], ["Cd", "2d", "1/3", "2/3", 0.5]], "relaxed_in": "r²SCAN", "before_relaxation": {"source": "a calculated one from the Open Quantum Materials Database", "space_group": "P-62m", "cell": {"a": 8.081, "c": 3.278}, "sites": [["Mg", "3f", 0.3682, 0, 0], ["Mg", "3g", 0.7354, 0, 0.5], ["Pd", "1a", 0, 0, 0], ["Cd", "2d", "1/3", "2/3", 0.5]]}}, "values": {"formation_energy_eV_per_atom": -0.249, "energy_above_hull_meV_per_atom": 0, "cohesive_energy_eV_per_atom": 2.08, "band_gap_eV": 0.0, "states_at_fermi_level_per_eV_per_atom": 0.34, "unenhanced_sommerfeld_coefficient_mJ_per_K2_per_mol_of_atoms": 0.79, "density_g_per_cm3": 4.33, "volume_Å3_per_atom": 20.32, "magnetic_order": "none", "dimensions_of_bonding": 3, "is_polar": false, "nearest_neighbours_Å": {"Mg–Pd": 2.69, "Mg–Cd": 3.0}, "neighbours": {"Mg1": "1 Pd at 2.98 Å, 4 Cd at 3.03 Å and 8 Mg (4 at 3.12, 2 at 3.24 and 2 at 3.36 Å)", "Mg2": "2 Pd at 2.69 Å (74° apart), 2 Cd at 3.00 Å and 8 Mg (4 at 3.12, 2 at 3.24 and 2 at 3.36 Å)", "Pd": "9 Mg (6 at 2.69 and 3 at 2.98 Å)", "Cd": "9 Mg (3 at 3.00 and 6 at 3.03 Å) and 2 Cd at 3.24 Å"}, "shortest_distances_of_other_pairs_Å": {"Pd–Pd": 3.24}, "lowest_mixture_of_other_formulas": [{"formula": "Mg10PdCd3", "space_group": "P6_3/mmc", "share_of_atoms": 0.518, "formation_energy_eV_per_atom": -0.19, "structure_is_by_analogy": true}, {"formula": "Mg7Pd2Cd2", "space_group": "C2/m", "share_of_atoms": 0.407, "formation_energy_eV_per_atom": -0.348, "structure_is_by_analogy": true}, {"formula": "MgCd", "space_group": "Pmma", "share_of_atoms": 0.074, "formation_energy_eV_per_atom": -0.104, "structure_is_from": "the Materials Project"}], "energy_above_that_mixture_meV_per_atom": 0}, "notes_on_the_results": {"notes": ["The relaxed crystal is itself among the listed phases, one from OQMD.", "No lower state came from starting with parallel spins."]}, "run_times": {"relaxation_and_ground_state": ["The learned potential PET-MAD, first guess at the structure, which DFT may not use (9 atoms): 19 s on 4 vCPUs (AMD EPYC).", "r²SCAN single point, 5 runs (9 atoms): from 11 s (275 k-points, light settings) to 39 s (275 k-points, spin-polarised, light settings) on 4 vCPUs (Intel Xeon), summing to 2.0 min.", "r²SCAN relaxation (9 atoms, 300 k-points, 5 steps): 37 s on 4 vCPUs (Intel Xeon).", "r²SCAN relaxation (9 atoms, 540 k-points, 5 steps): 15 s on 16 vCPUs (Intel Xeon).", "r²SCAN single point with band energies (9 atoms, 300 k-points, bands at 118 k-points): 10 s on 16 vCPUs (Intel Xeon).", "Together these used 18 vCPU-minutes."]}}